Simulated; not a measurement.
{"formula": "CaGa2As2", "space_group": "R-3m", "property": "phonon spectrum", "method": {"name": "harmonic phonons by finite displacements in r²SCAN", "program": "The DFT code for the forces and phonopy 4.13 for the interpolation, with our own scripts for the force constants and sums", "known_error": "In our tests of r²SCAN on insulators without moments, the highest optical frequency at Γ, without any longitudinal shift, was typically 1.3% from the measured one (91 crystals) and the entropy at 298 K 1.2% (62), with nine in ten within about 6 and 4%, but one soft polar mode was 30% too low."}, "notes": ["The force constants are from frozen waves at 8 distinct wavevectors, on a superlattice that is at least 15 Å across.", "The sums over the modes are given whether or not the crystal survives to each temperature, and leave out anharmonicity and thermal expansion.", "An instability between the calculated wavevectors could be missed, as could a weak one to a uniform strain.", "The Debye temperature is that of a Debye spectrum with the same mean frequency, and can lie far from the usual one, which rests on the sound waves.", "The dispersion's lines are in the reciprocal axes of the conventional cell, and run from Γ up to the wave that doubles the primitive cell. A point with * is interpolated, which is least sure for the lowest branches, and can make a real mode imaginary. Without the LO–TO splitting, its longitudinal modes may be too low at ζ = 0, and any interpolated point is less sure.", "Wavevectors q are in the reciprocal axes of the conventional cell."], "caution": "Some of these results are doubtful; see the notes after them.", "structure": {"cell": {"a": 3.987, "c": 24.966}, "sites": [["Ca", "3a", 0, 0, 0], ["Ga", "6c", 0, 0, 0.4513], ["As", "6c", 0, 0, 0.2564]], "relaxed_in": "r²SCAN", "starting_structure": "a calculated one from the Materials Project"}, "values": {"has_imaginary_modes": false, "highest_frequency_cm-1": 282, "optical_frequencies_at_gamma_cm-1": [76, 76, 140, 140, 149, 184, 207, 207, 209, 215, 215, 281], "frequencies_at_zone_boundary_cm-1": {"q = (0, 0, 3/2)": [51, 51, 57, 57, 82, 107, 140, 140, 210, 210, 213, 213, 214, 241, 282], "q = (0, 1/2, 1)": [61, 68, 90, 95, 140, 146, 150, 183, 194, 200, 200, 214, 214, 222, 278], "q = (1/2, 0, 1/2)": [80, 86, 89, 99, 108, 130, 147, 183, 201, 206, 207, 209, 214, 232, 279]}, "dispersion_cm-1": {"(ζ, 0, 0)": {"ζ = 0": [0, 0, 0, 76, 76, 140, 140, 149, 184, 207, 207, 209, 215, 215, 281], "ζ = 3/8*": [78, 83, 85, 92, 103, 145, 154, 164, 186, 204, 206, 209, 217, 239, 278], "ζ = 3/4": [54, 58, 78, 89, 120, 142, 143, 164, 184, 186, 202, 213, 223, 235, 277], "ζ = 9/8*": [52, 58, 65, 78, 82, 120, 138, 151, 193, 210, 211, 214, 219, 228, 280], "ζ = 3/2": [61, 68, 90, 95, 140, 146, 150, 183, 194, 200, 200, 214, 214, 222, 278]}, "(ζ, ζ, 0)": {"ζ = 0": [0, 0, 0, 76, 76, 140, 140, 149, 184, 207, 207, 209, 215, 215, 281], "ζ = 1/6*": [63, 81, 93, 100, 103, 134, 142, 174, 177, 182, 208, 214, 220, 236, 277], "ζ = 1/4": [80, 83, 89, 116, 127, 141, 161, 166, 183, 194, 204, 209, 223, 224, 274], "ζ = 1/3*": [88, 89, 97, 114, 120, 146, 162, 175, 186, 187, 199, 208, 222, 225, 274], "ζ = 1/2": [61, 68, 90, 95, 140, 146, 150, 183, 194, 200, 200, 214, 214, 222, 278]}, "(0, 0, ζ)": {"ζ = 0": [0, 0, 0, 76, 76, 140, 140, 149, 184, 207, 207, 209, 215, 215, 281], "ζ = 3/8*": [15, 15, 26, 74, 74, 140, 140, 143, 189, 207, 207, 215, 215, 215, 281], "ζ = 3/4*": [29, 29, 51, 70, 70, 130, 140, 140, 200, 208, 208, 214, 214, 227, 282], "ζ = 9/8*": [42, 42, 64, 64, 71, 116, 140, 140, 209, 209, 210, 213, 213, 237, 282], "ζ = 3/2": [51, 51, 57, 57, 82, 107, 140, 140, 210, 210, 213, 213, 214, 241, 282]}}, "density_of_states": {"bin_width_cm-1": 20, "percent_of_modes": [0, 0, 2, 9, 14, 6, 7, 8, 8, 11, 18, 9, 0, 6, 0]}, "mean_frequency_cm-1": 161, "mean_frequency_by_element_cm-1": {"Ca": 163, "Ga": 160, "As": 162}, "debye_temperature_of_the_mean_frequency_K": 309, "widest_gap_cm-1": 31, "branch_groups": [{"branches": 14, "range_cm-1": [0, 243], "kinetic_energy_percent": {"As": 42, "Ga": 37, "Ca": 21}}, {"branches": 1, "range_cm-1": [274, 282], "kinetic_energy_percent": {"Ga": 86, "As": 13}}], "zero_point_energy_meV_per_atom": 30.0, "vibrational_free_energy_meV_per_atom": {"50 K": 30, "100 K": 26, "200 K": 6, "298 K": -24, "600 K": -160, "1000 K": -400}, "vibrational_entropy_J_per_K_mol_atoms": {"50 K": 3.4, "100 K": 11.5, "200 K": 25.0, "298 K": 34.1, "600 K": 51.0, "1000 K": 63.7}, "isochoric_heat_capacity_J_per_K_mol_atoms": {"50 K": 7.3, "100 K": 16.1, "200 K": 22.1, "298 K": 23.6, "600 K": 24.6, "1000 K": 24.8}, "isochoric_specific_heat_at_298_K_J_per_g_K": 0.358, "mean_on_site_force_constant_N_per_m": {"Ca": 67, "Ga": 126, "As": 131}, "rms_displacement_along_one_axis_at_298_K_Å": {"Ca": 0.101, "Ga": 0.094, "As": 0.085}, "rms_displacement_along_one_axis_at_0_K_Å": {"Ca": 0.054, "Ga": 0.044, "As": 0.041}, "rms_displacement_by_axis_at_298_K_Å": {"Ca": {"c": 0.11, "perpendicular to c": 0.096}, "Ga": {"c": 0.091, "perpendicular to c": 0.095}, "As": {"c": 0.092, "perpendicular to c": 0.082}}}, "ground_state": {"method": "r²SCAN", "program": "dft", "energy_above_hull_meV_per_atom": 0, "magnetic_order": "none"}, "notes_on_the_results": {"notes": ["With so small a gap the electrons are smeared by 0.15 eV, as a metal's are, which can put some of them across it.", "The band gap in r²SCAN is too small for Born charges, so the LO–TO splitting is left out near Γ, and the top of each band of modes may be too low. So may the highest frequency, and any gap between the bands may be too wide or not be real.", "The zone's boundary is listed only where a wave doubles the cell. The softest mode there has 43% of its kinetic energy on As, 42% on Ga and 15% on Ca, and moves the atoms mostly perpendicular to c. Ca moves furthest.", "The remaining notes are on the crystal's structure and ground state.", "In r²SCAN, a gap as narrow as this crystal's is often half the real one, or less."]}, "run_times": {"this_property": ["r²SCAN single point (5 atoms, 800 k-points): 14 s on 4 vCPUs (AMD EPYC).", "r²SCAN single point, 10 runs: from 15 s (5 atoms, 800 k-points) to 30 s (10 atoms, 400 k-points) on 16 vCPUs (AMD EPYC), summing to 3.6 min.", "r²SCAN single point, 30 runs: from 24 s (10 atoms, 400 k-points) to 68 s (20 atoms, 200 k-points) on 16 vCPUs (AMD EPYC), summing to 23 min.", "phonopy, phonon spectrum and thermal properties from given force constants (5 atoms): 1 s on 4 vCPUs (AMD EPYC).", "phonopy, phonon density of states from given force constants (5 atoms): 1 s on 4 vCPUs (AMD EPYC).", "phonopy, phonon dispersion from given force constants (5 atoms): 1 s on 4 vCPUs (AMD EPYC).", "Together these used 7.1 vCPU-hours."]}}